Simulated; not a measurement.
{"material": "HfSi₂ on InGaAs₂(001)", "family": "semiconductors under one contact", "design": {"semiconductor": "InGaAs2", "face": "(001)", "contact": "HfSi2"}, "name": "HfSi₂ on InGaAs₂(001)", "semiconductor": "InGaAs2", "semiconductor_face": "(001)", "contact": "HfSi2", "contact_structure": "C49", "contact_space_group": "Cmcm", "spin": "none, so any magnetic order is left out", "terminating_element": null, "segregated_element": null, "method": "Periodic cells of alternating semiconductor and contact, each with two interfaces and its own orientation of the contact, which takes the strain. The learned potential PET-MAD chose each cell's endings and arrangement. Our DFT code then relaxed all but the semiconductor's middle in r²SCAN (PAW, 480 eV). A barrier joins r²SCAN's Fermi level to the bulk's HSE06 band edges through the electrostatic potential in that middle, with spin–orbit coupling in the valence edge. It and the interface energy are means of the cell's two interfaces. The interface energy is against the bulk semiconductor and the strained contact, whose strain energy is the learned potential's, at the chemical potentials given, which are in the middle of any range that is left free, and against the pure element for any added atoms. That with no reservoir has each cell at the potentials that favour it least, of those that the two crystals allow with the difference between the two mixed elements held as given. A relaxation has settled once its forces are under 0.12 eV/Å and the next step promises under 0.03 eV, or once they are under 0.35 eV/Å and two steps have gained under 0.03 eV.", "check_against_measurements": {"summary": "The calculated electron barriers were compared with 84 published values, for cleanly laid metals and a few silicides on 16 semiconductors, and their difference between two semiconductors under one contact was 0.42 eV off (root mean square), or 0.38 eV without two partly finished cases. Diamond, SiC, GaN and ZnO were then set aside, as their barriers had been 0.6 to 1.2 eV off in separate checks of changing the contact, and on the other eleven it was 0.30 eV off, against 0.58 eV for predicting none, with barriers that were 0.16 eV too low on average, and nearly 0.4 eV on ZnS, ZnTe and CdTe. The difference between two contacts on one III–V crystal was worse than predicting none, and so was that between two nitrides or other such compounds on Si or Ge. On Ge, counting a later comparison, six of the seven contacts that were calculated under 0.35 eV measure 0.49 to 0.60. The ordered alloys, InAs, GaSb, AlSb, AlP, BP, BAs, BeTe, CdSe, the polar faces of CdS, compound contacts on any of these but Si and Ge, hole barriers, interface energies and the effect of changing the face are unchecked.", "properties": {"electron barrier": {"bar": "missed, with an error in a change of 0.42 eV, against a bar of 0.40 and 1.50 for predicting no change, once two partly finished cases are counted", "least_change_taken_as_resolved": "0.45 eV"}}, "failed": {"a barrier's change between two contacts on one III–V crystal": "an error in a change of 0.22 eV, against a bar of 0.40 and 0.17 for predicting no change", "a barrier's change between two nitrides or other such compounds on Si or Ge": "an error in a change of 0.36 eV, against a bar of 0.40 and 0.26 for predicting no change"}}, "notes": ["arsenic's chemical potential is against its layers as r²SCAN relaxed them, which lie much further apart than in grey arsenic", "every interface is clean and at 0 K; the search lets the outer 3 to 4 Å of each crystal mix, which for a reactive metal can take up most or all of the contact, as that may be only 11 Å thick", "the search is short and can miss the lowest arrangement, and the barriers have no image lowering or band bending", "the k-mesh is shifted to leave out the zone's centre, so states at a band's very edge aren't sampled; a negative barrier means that the Fermi level lies in the band, and its size is rough", "VASP supplied the band edges' small steps from the k-mesh to the true extrema, and the spin–orbit shift", "the two mixed elements' chemical potentials differ as the energies of formation of InAs and GaAs do, or as nearly as the contact allows", "InGaAs₂ is an ordered crystal, which stands for the alloy with equal parts"], "caution": "Some of these results are doubtful; see the notes after them.", "electron_barrier_eV": -0.15, "hole_barrier_eV": 0.67, "hse06_band_gap_eV": 0.52, "interface_energy_J_per_m2": 0.16, "interface_energy_with_no_reservoir_J_per_m2": 0.91, "values_are": "means over the cells", "cells_without_a_result": 0, "barrier_standard_error_eV": 0.22, "barrier_standard_error_is": "from the difference between a cell's two interfaces", "chemical_potentials_against_the_elements_eV": {"In": -0.36, "Ga": -0.49, "As": -0.36, "Hf": -0.84, "Si": -0.42}, "cells": [{"contact_face": "(010)", "contact_strains_percent": [2.0, 1.7], "area_angstrom2": 69.0, "formula": "As37Ga16Hf21In16Si31", "electron_barrier_eV": -0.15, "hole_barrier_eV": 0.67, "interface_energy_J_per_m2": 0.16, "rough_electron_barriers_at_the_semiconductors_upper_and_lower_faces_from_the_field_in_its_middle_eV": [0.07, -0.37], "k_mesh": [4, 4, 1], "largest_force_eV_per_angstrom": 0.05, "relaxation_settled": true, "thickest_mixed_layer_angstrom": 2.1, "contact_atoms": 52, "contact_atoms_over_3.6_angstrom_from_the_semiconductors": 23, "structure_from_the_learned_potential": {"lattice_angstrom": [[8.308, 0.0, 0.0], [0.0, 8.308, 0.0], [3.492, 0.867, 38.133]], "species": ["Si", "Si", "Si", "Si", "Si", "Si", "Si", "Si", "Si", "Si", "Hf", "Hf", "Hf", "Hf", "Hf", "Si", "As", "As", "As", "As", "In", "Hf", "In", "In", "In", "As", "As", "As", "As", "Ga", "Ga", "Ga", "Ga", "As", "As", "As", "As", "In", "In", "In", "In", "As", "As", "As", "As", "Ga", "Ga", "Ga", "Ga", "As", "As", "As", "As", "In", "In", "In", "In", "As", "As", "As", "As", "Ga", "Ga", "Ga", "Ga", "As", "As", "As", "As", "In", "In", "In", "In", "As", "As", "As", "As", "Ga", "Ga", "Ga", "Ga", "As", "As", "As", "As", "As", "Hf", "Hf", "Hf", "Hf", "Hf", "Si", "Si", "Si", "Si", "Si", "Si", "Si", "Si", "Si", "Si", "Hf", "Hf", "Hf", "Hf", "Hf", "Si", "Si", "Si", "Si", "Si", "Si", "Si", "Si", "Si", "Si", "Hf", "Hf", "Hf", "Hf", "Hf"], "cartesian_positions_angstrom": [[2.751, 3.26, -15.527], [1.92, 0.768, -15.517], [7.72, 1.605, -15.518], [5.24, 2.433, -15.52], [0.252, 4.102, -15.514], [6.063, 4.94, -15.501], [3.571, 5.768, -15.504], [6.889, 7.432, -15.491], [1.086, 6.586, -15.495], [4.406, 8.25, -15.479], [0.251, -0.037, -13.453], [3.572, 1.641, -13.435], [6.876, 3.276, -13.441], [1.945, 4.892, -13.415], [5.24, 6.552, -13.374], [7.769, 5.769, -12.901], [1.068, 2.394, -12.598], [4.389, 4.07, -12.555], [2.678, 7.443, -12.304], [6.099, 0.809, -12.287], [6.239, 5.609, -10.581], [4.401, 8.174, -10.496], [1.934, 5.703, -10.241], [6.415, 2.688, -10.233], [2.06, 2.8, -10.218], [4.197, 1.994, -8.786], [4.161, 6.212, -8.708], [8.172, 6.253, -8.739], [0.068, 2.118, -8.61], [-0.008, -0.009, -7.345], [8.307, 4.215, -7.32], [4.152, -0.044, -7.218], [4.176, 4.138, -7.242], [6.251, 8.312, -5.93], [6.254, 4.152, -5.931], [2.05, -0.007, -5.941], [2.074, 4.16, -5.948], [6.231, 6.231, -4.323], [6.231, 2.077, -4.323], [2.077, 6.231, -4.323], [2.077, 2.077, -4.323], [0.0, 6.231, -2.726], [8.308, 2.077, -2.726], [4.154, 6.231, -2.726], [4.154, 2.077, -2.726], [0.0, 0.0, -1.363], [8.308, 4.154, -1.363], [4.154, 0.0, -1.363], [4.154, 4.154, -1.363], [6.231, 8.308, 0.0], [6.231, 4.154, 0.0], [2.077, 0.0, 0.0], [2.077, 4.154, 0.0], [6.231, 6.231, 1.597], [6.231, 2.077, 1.597], [2.077, 6.231, 1.597], [2.077, 2.077, 1.597], [0.0, 6.231, 3.195], [8.308, 2.077, 3.195], [4.154, 6.231, 3.195], [4.154, 2.077, 3.195], [0.0, 0.0, 4.557], [8.308, 4.154, 4.557], [4.154, 0.0, 4.557], [4.154, 4.154, 4.557], [6.232, 8.304, 5.93], [6.232, 4.147, 5.968], [2.078, -0.004, 5.957], [2.077, 4.148, 5.862], [1.939, 6.161, 7.494], [2.213, 2.138, 7.499], [6.054, 6.249, 7.556], [6.407, 2.046, 7.563], [8.169, 6.506, 9.11], [4.291, 1.788, 9.115], [3.952, 5.942, 9.172], [0.203, 2.349, 9.179], [3.401, 8.061, 10.351], [0.763, 0.221, 10.355], [8.231, 4.518, 10.517], [4.228, 3.774, 10.524], [6.232, 4.136, 12.168], [1.246, 5.688, 12.437], [2.915, 2.579, 12.441], [7.878, 0.772, 12.46], [4.584, 7.496, 12.463], [2.076, 8.289, 13.302], [7.064, 6.612, 13.363], [5.399, 1.658, 13.364], [3.73, 4.989, 13.389], [0.427, 3.278, 13.391], [7.882, 4.956, 15.446], [0.415, 7.446, 15.441], [3.735, 0.82, 15.441], [6.232, 8.29, 15.444], [4.584, 3.316, 15.448], [5.404, 5.797, 15.449], [7.055, 2.47, 15.45], [1.266, 1.635, 15.449], [2.892, 6.638, 15.447], [2.076, 4.133, 15.47], [6.232, 4.134, 17.555], [1.242, 5.797, 17.549], [7.899, 0.803, 17.538], [4.566, 7.462, 17.539], [2.916, 2.47, 17.55], [7.06, 6.628, 18.259], [2.08, 8.287, 18.266], [0.419, 3.299, 18.258], [5.406, 1.637, 18.261], [3.736, 4.969, 18.258], [5.398, 5.802, 19.809], [0.418, 7.458, 19.81], [7.066, 2.474, 19.811], [3.744, 0.81, 19.813], [2.076, 4.14, 19.81], [6.243, 8.291, 20.525], [1.243, 1.642, 20.52], [7.89, 4.97, 20.523], [4.57, 3.302, 20.52], [2.91, 6.634, 20.545]]}, "structure_relaxed_in_r2scan": {"lattice_angstrom": [[8.308, 0.0, 0.0], [0.0, 8.308, 0.0], [3.49, 0.859, 38.212]], "species": ["Si", "Si", "Si", "Si", "Si", "Si", "Si", "Si", "Si", "Si", "Hf", "Hf", "Hf", "Hf", "Hf", "Si", "As", "As", "As", "As", "In", "Hf", "In", "In", "In", "As", "As", "As", "As", "Ga", "Ga", "Ga", "Ga", "As", "As", "As", "As", "In", "In", "In", "In", "As", "As", "As", "As", "Ga", "Ga", "Ga", "Ga", "As", "As", "As", "As", "In", "In", "In", "In", "As", "As", "As", "As", "Ga", "Ga", "Ga", "Ga", "As", "As", "As", "As", "In", "In", "In", "In", "As", "As", "As", "As", "Ga", "Ga", "Ga", "Ga", "As", "As", "As", "As", "As", "Hf", "Hf", "Hf", "Hf", "Hf", "Si", "Si", "Si", "Si", "Si", "Si", "Si", "Si", "Si", "Si", "Hf", "Hf", "Hf", "Hf", "Hf", "Si", "Si", "Si", "Si", "Si", "Si", "Si", "Si", "Si", "Si", "Hf", "Hf", "Hf", "Hf", "Hf"], "cartesian_positions_angstrom": [[2.754, 3.277, -15.554], [1.924, 0.771, -15.533], [7.718, 1.621, -15.529], [5.232, 2.438, -15.527], [0.243, 4.104, -15.539], [6.068, 4.942, -15.522], [3.57, 5.779, -15.52], [6.888, 7.432, -15.511], [1.084, 6.606, -15.536], [4.407, 8.261, -15.484], [0.251, -0.036, -13.476], [3.56, 1.672, -13.428], [6.886, 3.294, -13.448], [1.909, 4.92, -13.477], [5.232, 6.542, -13.379], [7.761, 5.781, -12.864], [1.074, 2.413, -12.624], [4.36, 4.084, -12.556], [2.681, 7.421, -12.311], [6.092, 0.821, -12.268], [6.226, 5.564, -10.61], [4.394, 8.165, -10.508], [1.966, 5.705, -10.216], [6.409, 2.674, -10.237], [2.063, 2.809, -10.243], [4.186, 1.978, -8.766], [4.177, 6.234, -8.671], [8.162, 6.238, -8.736], [0.072, 2.083, -8.607], [-0.013, -0.028, -7.35], [8.307, 4.19, -7.321], [4.138, -0.038, -7.21], [4.184, 4.118, -7.265], [6.245, 8.31, -5.92], [6.252, 4.151, -5.921], [2.041, -0.005, -5.923], [2.083, 4.156, -5.944], [6.231, 6.231, -4.323], [6.231, 2.077, -4.323], [2.077, 6.231, -4.323], [2.077, 2.077, -4.323], [0.0, 6.231, -2.726], [8.308, 2.077, -2.726], [4.154, 6.231, -2.726], [4.154, 2.077, -2.726], [0.0, 0.0, -1.363], [8.308, 4.154, -1.363], [4.154, 0.0, -1.363], [4.154, 4.154, -1.363], [6.231, 8.308, 0.0], [6.231, 4.154, 0.0], [2.077, 0.0, 0.0], [2.077, 4.154, 0.0], [6.231, 6.231, 1.597], [6.231, 2.077, 1.597], [2.077, 6.231, 1.597], [2.077, 2.077, 1.597], [0.0, 6.231, 3.195], [8.308, 2.077, 3.195], [4.154, 6.231, 3.195], [4.154, 2.077, 3.195], [0.0, 0.0, 4.557], [8.308, 4.154, 4.557], [4.154, 0.0, 4.557], [4.154, 4.154, 4.557], [6.231, 8.306, 5.916], [6.231, 4.15, 5.956], [2.077, -0.003, 5.95], [2.077, 4.15, 5.847], [1.937, 6.155, 7.491], [2.217, 2.146, 7.492], [6.06, 6.253, 7.556], [6.4, 2.048, 7.56], [8.178, 6.493, 9.084], [4.282, 1.802, 9.087], [3.96, 5.943, 9.136], [0.195, 2.35, 9.139], [3.391, 8.066, 10.352], [0.767, 0.223, 10.353], [8.239, 4.508, 10.518], [4.222, 3.786, 10.523], [6.232, 4.137, 12.121], [1.209, 5.686, 12.432], [2.946, 2.586, 12.435], [7.905, 0.755, 12.442], [4.56, 7.519, 12.442], [2.078, 8.29, 13.327], [7.043, 6.629, 13.363], [5.421, 1.646, 13.363], [3.703, 4.999, 13.404], [0.455, 3.272, 13.405], [7.879, 4.949, 15.452], [0.412, 7.454, 15.452], [3.744, 0.821, 15.451], [6.231, 8.29, 15.454], [4.587, 3.321, 15.451], [5.407, 5.8, 15.455], [7.058, 2.473, 15.456], [1.268, 1.632, 15.455], [2.889, 6.64, 15.456], [2.078, 4.136, 15.478], [6.234, 4.135, 17.573], [1.239, 5.805, 17.564], [7.896, 0.813, 17.563], [4.568, 7.46, 17.564], [2.918, 2.466, 17.562], [7.058, 6.63, 18.29], [2.079, 8.29, 18.289], [0.422, 3.304, 18.278], [5.404, 1.64, 18.293], [3.736, 4.968, 18.282], [5.395, 5.8, 19.855], [0.417, 7.461, 19.852], [7.071, 2.473, 19.848], [3.741, 0.807, 19.859], [2.077, 4.138, 19.85], [6.244, 8.296, 20.574], [1.243, 1.641, 20.578], [7.894, 4.97, 20.578], [4.572, 3.298, 20.566], [2.901, 6.628, 20.583]]}}], "notes_on_the_results": {"notes": ["in cell 1 the two interfaces together are rich in the semiconductor's anions, as the search could choose among a face's endings and add atoms; a real contact with fewer to draw on could have another barrier", "at electron barriers under 0.17 eV the Fermi level is inside r²SCAN's own conduction band, whose electrons may hold the barrier up", "in its cell the two crystals have mixed, so the interface isn't abrupt: the barrier there is that of the mixed layer found, and not of the contact's own crystal and face, and the interface energy includes the heat of that reaction, as far as this thin cell and short search let it go", "the search could add or remove atoms at the chemical potentials given, as if from a reservoir, and the interface energy includes what that gained; had the two crystals been their only source, with pure elements left over or the alloy's proportions shifted, the same cells would give 0.91 J/m², or less if those elements reacted in turn", "along (001) this ordered alloy is a stack of pure planes, and the search tried only three of each face's four endings, so which parent compound's layer meets the contact, and a surplus of up to a plane, may come from that limit or from only a slight preference", "the calculated gap is 0.2 to 0.4 eV narrower than the measured one"]}, "run_times": ["structure search with the learned potential PET-MAD (121 atoms): 686 s on 16 vCPUs (AMD EPYC).", "r²SCAN relaxation in our DFT code (121 atoms): 148 s on 16 vCPUs (AMD EPYC).", "r²SCAN single point in our DFT code (121 atoms): 896 s on 16 vCPUs (AMD EPYC)."]}